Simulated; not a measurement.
{"formula": "LaCoGe3", "space_group": "I4mm", "property": "sound speeds, the Debye temperature, and rough estimates of the thermal conductivity", "method": {"name": "Christoffel's equation for sound, starting from the crystal as relaxed in BLYP", "program": "dft", "run_in": "BLYP", "by_quantity": ["Debye temperature, longitudinal speed of sound, transverse speed of sound: BLYP, from the elastic constants"], "in_general": "The elastic constants, from strained cells in the ground state's own method, give the speeds and the Debye temperature. Cahill's model gives the conductivity of a glass, and Slack's formula a rough one for the crystal, with no scattering calculated and the anharmonicity guessed from Poisson's ratio. In our test on 51 measured crystals, with r²SCAN's elastic constants, Slack's was typically off by a factor of 2.6, either way. The ground state's own program gives the stresses. Our own scripts fit the elastic constants to them, and apply the published formulas."}, "structure": {"cell": {"a": 4.464, "c": 10.155}, "sites": [["La", "2a", 0, 0, 0], ["Co", "2a", 0, 0, 0.3294], ["Ge", "2a", 0, 0, 0.5601], ["Ge", "4b", 0, 0.5, 0.2394]], "relaxed_in": "BLYP", "starting_structure": "a measured one from the Crystallography Open Database"}, "values": {"longitudinal_sound_speed_of_a_polycrystal_in_km/s": 4.38, "shear_sound_speed_of_a_polycrystal_in_km/s": 2.46, "Debye_mean_of_the_sound_speeds_in_km/s": 2.74, "highest_sound_speed_in_any_direction_in_km/s": 4.58, "lowest_sound_speed_in_any_direction_in_km/s": 2.27, "acoustic_impedance_of_a_polycrystal_in_MRayl": 29.9, "Debye_temperature_from_the_elastic_constants_in_K": 299, "least_lattice_thermal_conductivity_at_300_K_by_Cahill's_model_in_W/(m_K)": 0.65, "lattice_thermal_conductivity_at_300_K_by_Slack's_formula_in_W/(m_K)": null}, "notes_on_the_results": {"notes": ["Sound, from the elastic constants by the DFT code's BLYP: in a polycrystal 4.38 km/s lengthwise and 2.46 in shear, from a bulk modulus of 75.9 GPa, a shear modulus of 41.4 GPa and a density of 6.82 g/cm³. Its acoustic impedance is 29.9 MRayl.", "The three waves' speeds in km/s are 4.54, 2.66 and 2.27 along a; 4.31, 2.27 and 2.27 along c. Over all directions they range from 2.27 to 4.58.", "Debye temperature: 299 K, from a mean speed of 2.74 km/s, which is over the single crystal's directions and weights the slowest waves most.", "Cahill's model gives 0.65 W/(m K) at 300 K for the conductivity that its lattice would have as a glass, which is roughly the least that it could have.", "In BLYP it is a metal, whose electrons carry and scatter heat, so Slack's estimate is left out."]}, "run_times": {"this_calculation": ["BLYP relaxation in a fixed cell for the elastic constants, 4 runs (5 atoms, 15×15×15 k-mesh): from 67 s (5 steps) to 2.3 min (6 steps) on 16 vCPUs (AMD EPYC), summing to 6.5 min."]}}